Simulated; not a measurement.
{"formula": "CuSCN", "space_group": "Pbca", "property": "relaxed structure and ground state", "method": {"name": "PBE", "program": "dft", "in_general": "The crystal is relaxed with density functional theory in a plane-wave PAW code, using PBE, a GGA functional, with spin. DFT starts from a learned potential's guess (PET-MAD or PET-OMat) where that lies near the starting structure, and from the starting structure too where the guess goes far. A few collinear magnetic orders are tried wherever a moment survives, and the relaxation keeps the starting symmetry unless such an order lowers it. All this is at 0 K, for perfectly ordered crystals, without zero-point energy, spin–orbit coupling, a Hubbard U or long-range dispersion forces."}, "values": {"volume_Å3_per_atom": 16.79, "density_g_per_cm3": 3.01, "formation_energy_eV_per_atom": 0.183, "band_gap_eV": 2.31, "least_direct_gap_eV": 2.31, "magnetic_order": "none"}, "structure": {"cell": {"a": 6.707, "b": 11.027, "c": 7.266}, "sites": [["Cu", "8c", 0.1451, 0.186, 0.1528], ["C", "8c", 0.1393, 0.5758, 0.7941], ["N", "8c", 0.1231, 0.0219, 0.2318], ["S", "8c", 0.1672, 0.7155, 0.8796]], "relaxed_in": "PBE", "starting_structure": "a calculated one from the Materials Project", "before_relaxation": {"space_group": "Pbca", "cell": {"a": 6.659, "b": 11.005, "c": 7.223}, "sites": [["Cu", "8c", 0.1363, 0.1841, 0.1561], ["C", "8c", 0.1397, 0.5782, 0.7954], ["N", "8c", 0.118, 0.0194, 0.2319], ["S", "8c", 0.1738, 0.7165, 0.8825]]}}, "notes_on_the_results": {"notes": ["Relaxed CuSCN: space group Pbca, 32 atoms in the primitive cell, 16.79 Å³ per atom, 3.01 g/cm³", "Neighbours: Cu has 1 N at 1.90 Å and 3 S (1 at 2.34 and 2 at 2.37 Å) [CuNS₃ tetrahedron, angles 104 to 115°]. C has 1 N at 1.17 Å and 1 S at 1.67 Å (N–C–S 179°). N has 1 C at 1.17 Å and 1 Cu at 1.90 Å (C–N–Cu 169°). S has 1 C at 1.67 Å and 3 Cu (1 at 2.34 and 2 at 2.37 Å). The shortest Cu–Cu distance is 3.64 Å.", "Formation energy: 0.183 eV per atom, from fcc Cu (space group Fm-3m), graphite (space group P6_3/mmc), N₂ molecules and orthorhombic S₈ (space group Fddd).", "Magnetism: no moments survive from a start with parallel spins.", "Band gap (PBE): 2.31 eV, direct, at Γ."]}, "run_times": {"this_calculation": ["The learned potential PET-MAD, first guess at the structure, which DFT may not use (32 atoms): 11 s on 4 vCPUs (Intel Xeon).", "PBE single point, 2 runs (32 atoms): 33 s (24 k-points, spin-polarised) and 38 s (90 k-points) on 4 vCPUs (AMD EPYC).", "PBE relaxation (32 atoms, 24 k-points, 6 steps): 8 s on 16 vCPUs (AMD EPYC).", "PBE single point with band energies (32 atoms, 18 k-points, bands at 54 k-points): 22 s on 16 vCPUs (AMD EPYC).", "PBE single point with band energies (32 atoms, 18 k-points, bands at 4 k-points): 14 s on 4 vCPUs (AMD EPYC).", "Together these used 14 vCPU-minutes."]}}